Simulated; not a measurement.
{"formula": "MnCoGe", "space_group": "P-62m", "property": "relaxed structure and formation energy", "method": {"name": "r²SCAN", "program": "dft", "known_error": "On magnetic metals in our tests, it missed measured formation enthalpies by 0.08 eV per atom and volumes by 2% on average. Its competing phases and elements may have used any of our builds. Put on one zero, their energies agreed within 0.13 meV per atom in nine of ten, but about one magnetic run in fifty ended in another state."}, "notes": ["A learned potential took the relaxation's first steps, and DFT finished it. No distortion of lower symmetry was looked for, except any that an order of spins or orbitals brings, so the crystal may be unstable against one.", "The hull is built from a list of measured and predicted phases of these elements, in the same method. Most of those were relaxed by a learned potential and then loosely by DFT, which in a few left the potential's cell as it was.", "In our tests the cohesive energies of 22 transition metals missed by 0.4 eV per atom on average, and a compound carries its elements' errors in proportion.", "The states at the Fermi level are averaged over about 0.1 eV.", "A label such as Co1 counts that element's sites, in the structure's order.", "The formation energy is relative to antiferromagnetic δ-Mn (lower in r²SCAN than its usual form), ferromagnetic fcc Co (lower in r²SCAN than its usual form) and diamond Ge.", "r²SCAN puts the magnetic metals Cr, Fe and Co too low in energy beside many of their compounds, so one that has been made can seem unstable, most of all where that element is among its competing phases. In our tests, the formation energies of CoSb, Co₂P, Zr₂Co, HfCo₂, FeGe, FeSi and Cr₃Si lay about 0.1 to 0.2 eV per atom above measured ones, but those of Pt's alloys with Cr or Fe (CrPt₃, FePt, FePt₃ and Fe₃Pt) lay about as far below.", "r²SCAN can give a metal moments that are too large, or that the real one lacks, and can choose the wrong order.", "r²SCAN's large moments on Mn made several metals' volumes over 5% too large in our tests."], "caution": "Some of these results are doubtful; see the notes after them.", "structure": {"cell": {"a": 6.737, "c": 2.899}, "sites": [["Mn", "3f", 0.3791, 0, 0], ["Co", "1a", 0, 0, 0], ["Co", "2d", "1/3", "2/3", 0.5], ["Ge", "3g", 0.7103, 0, 0.5]], "relaxed_in": "r²SCAN", "before_relaxation": {"source": "a calculated one from the Alexandria database", "space_group": "P-62m", "cell": {"a": 6.792, "c": 2.88}, "sites": [["Mn", "3f", 0.3752, 0, 0], ["Co", "1a", 0, 0, 0], ["Co", "2d", "1/3", "2/3", 0.5], ["Ge", "3g", 0.7065, 0, 0.5]]}}, "values": {"formation_energy_eV_per_atom": -0.159, "energy_above_hull_meV_per_atom": 83, "cohesive_energy_eV_per_atom": 4.1, "band_gap_eV": 0.0, "states_at_fermi_level_per_eV_per_atom": 0.43, "unenhanced_sommerfeld_coefficient_mJ_per_K2_per_mol_of_atoms": 1.02, "density_g_per_cm3": 8.15, "volume_Å3_per_atom": 12.66, "magnetic_order": "ferromagnetic", "kind_of_order_is_decided_in_this_method": true, "net_moment_μB_per_formula_unit": 4.12, "dimensions_of_bonding": 3, "is_polar": false, "nearest_neighbours_Å": {"Co–Ge": 2.41, "Mn–Co": 2.55}, "neighbours": {"Mn": "5 Co (1 at 2.55 and 4 at 2.56 Å), 6 Ge (2 at 2.66 and 4 at 2.73 Å) and 2 Mn at 2.90 Å", "Co1": "6 Ge at 2.43 Å and 3 Mn at 2.55 Å", "Co2": "3 Ge at 2.41 Å, 6 Mn at 2.56 Å and 2 Co at 2.90 Å", "Ge": "4 Co (2 at 2.41 and 2 at 2.43 Å) and 6 Mn (2 at 2.66 and 4 at 2.73 Å)"}, "shortest_distances_of_other_pairs_Å": {"Ge–Ge": 2.9}, "lowest_mixture_of_other_formulas": [{"formula": "Co2MnGe", "space_group": "Fm-3m", "share_of_atoms": 0.667, "formation_energy_eV_per_atom": -0.272, "structure_is_from": "the Materials Project"}, {"formula": "Mn5Ge3", "space_group": "P6_3/mcm", "share_of_atoms": 0.267, "formation_energy_eV_per_atom": -0.193, "structure_is_from": "the Materials Project"}, {"formula": "Ge", "share_of_atoms": 0.067}], "energy_above_that_mixture_meV_per_atom": 74}, "measured": ["Measured on MnCoGe (Pnma): saturation moment per atom 1.387 μB (polycrystal, 5 K, SQUID magnetometry).", "Measured on MnCoGe (orthorhombic TiNiSi-type, Pnma): saturation moment per atom 1.287 μB (literature measurement).", "Measured on MnCoGe (Pnma): saturation moment per atom 1.29 μB (polycrystal, 2 K, magnetometry to 7 T)."], "notes_on_the_results": {"notes": ["The crystal lies 83 meV per atom above another structure of this formula, one built by analogy with a form of MnRhGe, in space group Ima2. That structure has a formation energy of −0.242 eV per atom and 12.9 Å³ per atom, and is listed with 18 atoms in its primitive cell. On its own mesh of k-points, that structure's gap is zero in r²SCAN.", "Another structure of this formula, one from the Materials Project in space group Pnma, lies 62 meV per atom below the crystal."]}, "run_times": {"relaxation_and_ground_state": ["The learned potential PET-OMat, first guess at the structure, which DFT may not use (9 atoms): 12 s on 4 vCPUs (AMD EPYC).", "r²SCAN single point, 8 runs (9 atoms, spin-polarised): from 18 s (128 k-points) to 96 s (1,088 k-points) on 4 vCPUs (Intel Xeon), summing to 6.3 min.", "r²SCAN single point, 10 runs (18 atoms, spin-polarised): from 11 s (162 k-points, light settings) to 62 s (216 k-points, light settings) on 16 vCPUs, summing to 4.6 min.", "r²SCAN relaxation, 3 runs (spin-polarised): from 15 s (9 atoms, 468 k-points, 6 steps) to 2.4 min (18 atoms, 200 k-points, 6 steps) on 16 vCPUs (AMD EPYC), summing to 3.4 min.", "r²SCAN single point with band energies (9 atoms, 1,088 k-points, bands at 186 k-points, spin-polarised): 23 s on 16 vCPUs (AMD EPYC).", "r²SCAN single point with band energies (9 atoms, 1,088 k-points, bands at 9 k-points, spin-polarised): 70 s on 4 vCPUs (Intel Xeon).", "Together these used 2.8 vCPU-hours."]}}